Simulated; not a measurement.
{"formula": "Sr2ZnPtO6", "space_group": "R-3", "property": "magnetocrystalline anisotropy and orbital moments", "method": {"name": "r²SCAN with spin–orbit coupling, by second variation with a local stand-in for r²SCAN's exchange–correlation kernel in the spins' response", "program": "dft", "known_error": "On 20 ferromagnetic metals in our tests, given their measured structures and orders, it had the measured easy direction for 15 and the anisotropy constant within a factor of two for 10, but another order can reverse its sign."}, "notes": ["These values belong to the calculated collinear order, which may well not be the real one, and another order would have others.", "The finest k-mesh has 2,744 points, with 78 empty bands and a smearing of 0.1 eV.", "The remaining notes are on the crystal's structure and ground state.", "Without a U, r²SCAN can turn an insulating oxide or halide with moments into a metal.", "The magnetic orders were compared without spin–orbit coupling, which is strong on Pt, and can change which is lowest.", "r²SCAN can give a metal moments that are too large, or that the real one lacks, and can choose the wrong order."], "caution": "The crystal's structure or ground state is in some doubt; see the notes after the results.", "structure": {"cell": {"a": 5.643, "c": 13.498}, "sites": [["Sr", "6c", 0, 0, 0.2498], ["Zn", "3a", 0, 0, 0], ["Pt", "3b", 0, 0, 0.5], ["O", "18f", 0.0101, 0.4522, 0.2488]], "relaxed_in": "r²SCAN", "starting_structure": "a calculated one from the Open Quantum Materials Database"}, "values": {"anisotropy_constant_MJ_per_m3": null}, "ground_state": {"method": "r²SCAN", "program": "dft", "energy_above_hull_meV_per_atom": 34, "magnetic_order": "ferromagnetic"}, "notes_on_the_results": {"notes": ["None of the figures below is given as a value, since it is an oxide or a halide that comes out as a metal, which is often false and then spoils the anisotropy.", "Spin–orbit coupling is added to the collinear state by second variation. In r²SCAN the spin moments within atomic spheres are Pt 0.59, O 0.19 μB. The net spin moment gives μ₀M = 0.19 T.", "The spins come out lying in the plane at right angles to c. Along c they cost 7.97 meV per magnetic atom more, so K = −10.29 MJ/m³, to within about 2.00 from the k-points and their smearing.", "Orbital moments within atomic spheres, in second variation, with the spins along c and then along a, and positive where parallel to the atom's spin: Pt 0.178 and 0.191; O 0.019 and 0.024 μB.", "The remaining notes are on the crystal's structure and ground state.", "By the formula's charges, its Pt has four 5d electrons, and in an octahedron spin–orbit coupling usually leaves such an ion with no moment (J = 0). So the real crystal may well have no moments on Pt, and no order of them. In our tests K₂OsBr₆ and Ba₂YIrO₆ kept their moments even with the coupling, though both are really non-magnetic (Warzanowski et al., doi:10.1103/PhysRevB.108.125120, 2023; and Hammerath et al., arXiv:1707.06027, 2017)."]}, "run_times": {"this_property": ["r²SCAN single point with force-theorem magnetic anisotropy, 2 runs (10 atoms, 7×7×7 k-mesh, spin-polarised): 23 s and 87 s (14×14×14 k-mesh for the non-self-consistent bands) on 16 vCPUs (AMD EPYC).", "pymatgen, Ewald sums of magnetic dipoles: 1 s on 4 vCPUs (AMD EPYC).", "Together these used 29 vCPU-minutes."]}}